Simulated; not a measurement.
{"formula": "YCrO4", "space_group": "I4_1/amd", "property": "the elastic constants, and the bulk, shear and Young's moduli", "method": {"name": "small strains, starting from the crystal as relaxed in optB86b-vdW", "program": "VASP 6.6.1", "run_in": "optB86b-vdW", "as_run": ["VASP strained the relaxed crystal, in optB86b-vdW."], "in_general": "The cell is strained slightly along each independent direction, its atoms are relaxed, and the elastic constants are read from the stresses, in the ground state's own method and magnetic order. The moduli are Hill's means for a dense polycrystal at 0 K. They say how a perfect crystal gives at first, and nothing of when it yields or breaks. Our DFT code, VASP or ABINIT gives the forces and stresses, and our own scripts fit the constants to them. Outside our DFT code they also relax the atoms, and they correct VASP's stress for its cutoff.", "caveats": ["The ground state's runs didn't search the filling of the open d or f shell, so a state of lower energy, perhaps with a gap, may have been missed."]}, "notes": ["VASP strained the relaxed crystal, in optB86b-vdW."], "structure": {"origin_choice": 2, "cell": {"a": 7.115, "c": 6.248}, "sites": [["Y", "4a", 0, 0.75, 0.125], ["Cr", "4b", 0, 0.25, 0.375], ["O", "16h", 0, 0.0662, 0.2012]], "relaxed_in": "optB86b-vdW", "starting_structure": "a measured one from the Crystallography Open Database"}, "values": {"bulk_modulus_in_GPa": null, "shear_modulus_in_GPa": null, "Young's_modulus_in_GPa": null}, "notes_on_the_results": {"notes": ["Stiffness: no result. A strained cell's calculation didn't finish."]}, "run_times": {"this_calculation": ["The learned potential PET-OMat, finite-difference Hessian to precondition DFT's relaxation (12 atoms): 12 s on 4 vCPUs (AMD EPYC).", "VASP, optB86b-vdW relaxation in a fixed cell for the elastic constants, unfinished (12 atoms, 10×10×10 k-mesh, spin-polarised): 6.0 h on 16 vCPUs (AMD EPYC).", "Together these used 96 vCPU-hours."]}}